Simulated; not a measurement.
{"formula": "Rb3BiO3", "space_group": "P2_13", "property": "lattice thermal conductivity", "of": {"temperature_K": 300}, "method": {"name": "the phonons' Boltzmann equation with three-phonon, four-phonon and isotope scattering, and wave-like tunnelling between branches, on forces from r²SCAN", "program": "The DFT code, phono3py 4.13 and FourPhonon 1.3, with our own scripts for the force constants", "known_error": "In our test of r²SCAN near 300 K on 7 crystals with such strongly damped phonons, it was typically a factor of 1.4 from the measured value, and mostly too low."}, "notes": ["The crystal is taken as perfectly ordered, and any mixing of its elements on one kind of site, as in a solid solution, would usually lower the conductivity, and greatly if their masses differ widely.", "The conductivity is a mean over directions, for the perfect lattice as it is at 0 K, whether or not that survives to this temperature.", "The force constants were fitted to the forces in 50 randomly displaced supercells, with Born charges found by perturbation theory with r²SCAN.", "The strongest bonds set the cubic forces' share, which says little of a loosely held atom.", "The carriers' medians are weighted by the heat that each mode carries, and that of the free path needn't be the product of the other two. These medians follow whichever modes still carry the heat, so more scattering can raise them.", "Branches are counted from the lowest at each wavevector.", "The phonons' mesh has 125 wavevectors, and a listed mode's share of the heat is that of all its equivalent wavevectors together. The modes nearest Γ also stand for the longer waves that the mesh misses, so their shares, and those of the lowest frequencies, depend on the mesh. The four-phonon rates are sampled at random, so the lifetime and share of a mode that is scattered mostly that way can be far off.", "Tunnelling between branches is in the conductivity, and is left out of the shares of the heat and of the medians.", "An element's sites are numbered in the order in which the structure lists them.", "Wavevectors q are in the reciprocal axes of the conventional cell.", "The vibrations are calculated without spin–orbit coupling, which can shift them with such heavy atoms."], "caution": "Some of these results are doubtful; see the notes after them.", "structure": {"cell": {"a": 8.784}, "sites": [["Rb", "4a", 0.0238, 0.0238, 0.0238], ["Rb", "4a", 0.2856, 0.2856, 0.2856], ["Rb", "4a", 0.7906, 0.7906, 0.7906], ["Bi", "4a", 0.5161, 0.5161, 0.5161], ["O", "12b", 0.0042, 0.214, 0.4405]], "relaxed_in": "r²SCAN", "starting_structure": "a calculated one from the Materials Project"}, "values": {"conductivity_W_per_m_K": 0.68, "isotopically_pure_conductivity_W_per_m_K": 0.68, "conductivity_in_100_nm_grains_W_per_m_K": 0.58, "frequency_below_which_heat_is_carried_in_100_nm_grains_cm-1": {"50%": 23, "90%": 73}, "percent_of_heat_by_the_lowest_three_branches_in_100_nm_grains": 74, "lattice_thermal_diffusivity_mm2_per_s": 0.44, "isochoric_heat_capacity_MJ_per_m3_K": 1.55, "heat_carriers": {"median_free_path_nm": 17, "median_speed_km_per_s": 1.3, "median_lifetime_ps": 9.9, "percent_of_heat_capacity_that_carries_half_the_heat": 0.71}, "frequency_below_which_heat_is_carried_cm-1": {"50%": 22, "90%": 52}, "percent_of_heat_by_frequency_cm-1": {"0 to 20": 45, "20 to 40": 42, "40 to 60": 4, "60 to 80": 2, "80 to 100": 2, "100 to 120": 1, "over 120": 4}, "percent_of_heat_by_branch": {"1": 25, "2": 29, "3": 24, "4": 6, "5": 3, "6": 1, "7 to 84": 12}, "modes_that_carry_the_most_heat": [{"branch": 3, "at": "q = (1/5, 0, 0)", "equivalent_wavevectors": 6, "frequency_cm-1": 17, "speed_km_per_s": 2.1, "lifetime_ps": 18, "percent_of_heat": 9.2}, {"branch": 3, "at": "q = (1/5, 1/5, 0)", "equivalent_wavevectors": 12, "frequency_cm-1": 25, "speed_km_per_s": 2.1, "lifetime_ps": 10, "percent_of_heat": 8.7}, {"branch": 1, "at": "q = (1/5, 0, 0)", "equivalent_wavevectors": 6, "frequency_cm-1": 10, "speed_km_per_s": 1.4, "lifetime_ps": 39, "percent_of_heat": 8.1}, {"branch": 2, "at": "q = (1/5, 0, 0)", "equivalent_wavevectors": 6, "frequency_cm-1": 11, "speed_km_per_s": 1.4, "lifetime_ps": 35, "percent_of_heat": 8.0}, {"branch": 2, "at": "q = (1/5, 1/5, 0)", "equivalent_wavevectors": 12, "frequency_cm-1": 15, "speed_km_per_s": 1.3, "lifetime_ps": 24, "percent_of_heat": 7.7}, {"branch": 1, "at": "q = (1/5, 1/5, 0)", "equivalent_wavevectors": 12, "frequency_cm-1": 12, "speed_km_per_s": 1.2, "lifetime_ps": 17, "percent_of_heat": 4.5}, {"branch": 2, "at": "q = (1/5, 1/5, 1/5)", "equivalent_wavevectors": 8, "frequency_cm-1": 17, "speed_km_per_s": 1.3, "lifetime_ps": 15, "percent_of_heat": 3.0}, {"branch": 3, "at": "q = (1/5, 1/5, 1/5)", "equivalent_wavevectors": 8, "frequency_cm-1": 30, "speed_km_per_s": 1.7, "lifetime_ps": 8.5, "percent_of_heat": 2.8}], "heat_capacity_weighted_anharmonic_linewidth_percent_of_frequency": 5.5, "cubic_forces_at_classical_thermal_displacements_percent_of_harmonic": 25, "four_phonon_percent_of_heat_carrying_phonons_scattering": 19, "tunnelling_percent_of_conductivity": 28}, "ground_state": {"method": "r²SCAN", "program": "dft", "energy_above_hull_meV_per_atom": 0, "magnetic_order": "none"}, "notes_on_the_results": {"notes": ["The conductivity would be 17% higher without four-phonon scattering, and unchanged in the relaxation-time approximation.", "Our own correction for the longest sound waves, which phono3py's mesh samples poorly, gives 14% of the conductivity.", "The grains' walls are taken to scatter every phonon. The conductivity in grains includes 0.19 W/(m K) of tunnelling, which was calculated again with the walls' scattering added to the modes' widths.", "Tunnelling isn't calculated again for the mean values without four-phonon scattering and with one isotope of each element, but is held at 0.19 W/(m K).", "By the fitted force constants, the lowest optical mode at Γ is 39 cm⁻¹, with 50% of its kinetic energy on Bi and 41% on Rb (26% on Rb1); and the lowest mode of the waves that double the cell, at X, is 25 cm⁻¹, moving the atoms mostly across the wavevector, with 47% of its kinetic energy on Rb (19% on Rb1 and 14% on Rb3) and 45% on Bi. Under 40 cm⁻¹ the fit can be off by tens of cm⁻¹, and can hide a weak instability. A mode can be low because its atoms are heavy, so these shares needn't show which atom is held most loosely.", "At 300 K its phonons are strongly damped. Heat then also shifts their frequencies, which is left out, and can change the value by a third or more.", "A separate calculation of its harmonic spectrum, by frozen waves, found no imaginary mode at its own wavevectors.", "The remaining notes are on the crystal's structure and ground state.", "Learned potentials relaxed some other structures of this formula and put them higher, and DFT didn't calculate them, so one may still be lower.", "Without spin–orbit coupling, a wide gap in r²SCAN of an oxide of Bi is typically within about 10% of the measured edge of absorption."]}, "run_times": {"this_property": ["Drawing of randomly displaced supercells: 3 s on 4 vCPUs (AMD EPYC).", "r²SCAN single point, 52 runs: from 8 s (112 atoms, 1 k-point) to 56 s (140 atoms, 4 k-points) on 16 vCPUs (AMD EPYC), summing to 19 min.", "r²SCAN single point, 2 runs (84 atoms, 1 k-point): 18 to 20 s each on 4 vCPUs (AMD EPYC).", "r²SCAN DFPT permittivity and Born charges with their ground state (28 atoms, 3×3×3 k-mesh, further k-points of its own for the field's response): 26 s on 16 vCPUs (AMD EPYC).", "phono3py and FourPhonon, phonon Boltzmann transport with three-phonon scattering and randomly sampled four-phonon processes, after a fit of force constants to given forces (28 atoms, 125 three-phonon q-points): 2.1 min on 16 vCPUs (AMD EPYC).", "Together these used 5.7 vCPU-hours."]}}